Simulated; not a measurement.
{"material": "amorphous In₄₇Ga₃₇Zn₁₆ oxide", "nominal_atomic_percent": {"Ga": 15.29, "In": 19.42, "O": 58.68, "Zn": 6.61}, "how_its_cells_were_made": "The learned potential PET-MAD-S 1.6 cooled 6 melts of about 98 atoms (starting temperature 3300 to 3600 K) at 73 to 78 K/ps, with its pressure corrected to DFT's, to 45% of their starting temperature, and then to 300 K in a few ps. VASP, in r²SCAN+rVV10 without spin, then relaxed each glass's atoms and volume at 0 K. Springs kept the hot anions from pairing. So fast a quench leaves more disorder than a real glass has, and the composition may really crystallise or unmix.", "cell": "Number 6 of 6. One cell's values scatter about the glass's.", "atoms_in_the_cell": {"Ga": 15, "In": 19, "O": 57, "Zn": 6}, "structure": {"method": "A learned potential's quench, last relaxed in r²SCAN+rVV10 by our DFT code.", "cubic_cell_side_angstrom": 10.74, "positions_angstrom": {"Ga": [[1.8, 3.6, 2.94], [7.36, 2.64, 1.72], [7.03, 5.45, 3.17], [0.75, 8.87, 8.15], [8.9, 2.61, 7.25], [2.27, 8.9, 0.26], [6.36, 8.44, 4.48], [0.61, 7.4, 5.86], [6.87, 3.16, 5.08], [9.87, 0.67, 9.33], [7.95, 10.02, 2.31], [8.29, 6.2, 6.16], [2.21, 0.24, 3.0], [5.04, 4.62, 0.5], [9.65, 3.36, 0.39]], "In": [[10.01, 1.98, 3.89], [0.79, 4.26, 6.52], [10.03, 5.45, 3.74], [3.32, 9.06, 4.88], [1.73, 1.53, 0.52], [3.14, 3.14, 8.91], [6.58, 1.97, 9.62], [4.06, 10.34, 8.85], [1.62, 5.41, 0.39], [9.62, 5.93, 8.95], [3.99, 5.53, 5.12], [6.02, 4.73, 7.77], [2.74, 6.74, 7.99], [4.79, 2.32, 2.97], [5.21, 10.26, 1.41], [4.61, 7.22, 2.16], [8.96, 10.22, 6.09], [3.74, 2.02, 5.8], [7.24, 9.43, 9.57]], "O": [[2.04, 5.85, 6.09], [3.67, 5.73, 0.97], [2.77, 1.24, 9.5], [5.51, 0.31, 10.2], [9.65, 9.64, 1.84], [10.29, 5.01, 10.7], [7.84, 3.26, 0.01], [6.95, 0.86, 2.13], [10.22, 0.11, 4.59], [6.61, 3.59, 3.23], [1.14, 7.53, 0.81], [5.15, 9.14, 5.83], [2.27, 3.44, 1.03], [3.24, 7.01, 3.85], [4.64, 6.31, 7.17], [8.56, 6.22, 2.5], [9.2, 2.99, 2.22], [5.46, 2.92, 1.07], [8.47, 2.29, 5.43], [3.71, 0.87, 2.04], [4.63, 1.05, 7.46], [7.38, 10.23, 7.38], [10.7, 9.8, 9.52], [9.83, 1.06, 7.54], [3.39, 3.6, 3.97], [7.79, 9.55, 4.1], [2.36, 5.03, 9.17], [7.35, 7.7, 5.95], [8.71, 7.66, 10.05], [1.14, 1.79, 2.79], [7.97, 4.92, 4.85], [6.25, 5.85, 1.31], [10.62, 2.01, 10.37], [2.48, 3.12, 6.95], [5.79, 6.56, 3.95], [8.17, 0.5, 9.98], [2.95, 0.45, 4.74], [5.67, 1.63, 4.85], [1.04, 5.27, 2.53], [5.38, 4.04, 5.89], [10.11, 5.97, 6.04], [5.08, 9.06, 3.2], [10.27, 8.75, 6.73], [1.82, 9.23, 3.42], [10.01, 3.95, 7.88], [4.0, 8.67, 0.75], [0.62, 7.01, 8.49], [2.1, 8.41, 6.57], [2.5, 8.87, 9.11], [5.45, 8.66, 8.89], [0.34, 3.7, 4.52], [1.58, 10.35, 1.12], [7.77, 5.83, 7.91], [7.16, 2.87, 7.82], [0.06, 7.44, 4.07], [5.09, 3.91, 9.45], [6.98, 8.96, 1.05]], "Zn": [[7.79, 7.07, 0.9], [10.55, 9.31, 3.49], [10.18, 8.63, 0.31], [5.97, 0.2, 6.29], [1.59, 7.25, 2.81], [5.91, 7.93, 7.23]]}}, "density": {"method": "The volume that VASP's r²SCAN+rVV10 gave after the learned potential's quench.", "known_error": "It was 4% from the measured density (root mean square) in 45 oxide glasses and dense films.", "g_per_cm3": 6.08}, "thermal_conductivity": {"method": "Calculated by the harmonic theory of Allen and Feldman, in r²SCAN+rVV10 without spin, by our plane-wave PAW DFT code. That relaxed the cell's atoms again at its volume, to 0.003 eV/Å, and found its force constants by perturbation theory, at 500 eV and Γ. They were interpolated to 4×4×4 wavevectors, with the long-ranged forces of the Born charges. A mode's diffusivity sums its couplings to the others by the heat flux, and we gave that sum's delta function a Gaussian's standard deviation of 1 meV, which is four spacings of the lower half of the modes. The modes have Bose–Einstein statistics, and the structure is frozen at every temperature. Anharmonicity, the long free paths of sound waves, any electrons' heat and a film's interfaces are left out.", "known_error": "It usually reads low, and it failed its check on films. For about 55 bulk oxide glasses at room temperature, it gave a median 0.8 of the measured value, and 0.65 to 1.1 for eight in ten. About a quarter of those were measured as diffusivities, which we multiplied by our own heat capacities. For 19 oxide and nitride films the median was 0.8 too, but that range was 0.5 to 1.6, and it predicted the changes between one laboratory's films no better than assuming none. In–Zn and In–Ga–Zn oxides read 0.45 to 0.75, and no oxide of Hf or Zr could be checked. Other temperatures are nearly unchecked, and the cold values can be much lower still, as Si₃N₄'s was at 100 K.", "at_300_k_w_per_m_k": 0.752, "along_x_y_and_z_at_300_k_w_per_m_k": [0.762, 0.754, 0.738], "by_temperature_w_per_m_k": {"100 K": 0.431, "150 K": 0.559, "200 K": 0.647, "250 K": 0.709, "300 K": 0.752, "400 K": 0.804, "500 K": 0.833, "600 K": 0.85}}, "dielectric_response": {"method": "Perturbation theory in r²SCAN+rVV10 by our DFT code, on a shifted 2×2×2 mesh, with the ions' part from the harmonic modes at Γ. One soft mode can dominate that part in a cell.", "known_error": "These weren't themselves checked against measurements. In 356 oxide cells both constants were a median 2% above those of a method in VASP, whose static constant erred by about 25% against measured oxides. That one was 1.6 to 1.8 times too high for five of nine films with much La or Zr, and only 0.4 to 0.6 of the four highest measured constants, those of Nb₂O₅, SrTa₂O₆, LaLuO₃ and a bismuth borate.", "electronic_dielectric_constant": 4.14, "static_dielectric_constant": 13.6, "mean_born_charges_e": {"Ga": 2.89, "In": 3.25, "O": -2.07, "Zn": 2.14}}, "run_times": ["r²SCAN+rVV10 relaxation, perturbation theory with a field and Allen–Feldman sums in our DFT code (97 atoms): 804 s on 16 vCPUs (AMD EPYC)."]}